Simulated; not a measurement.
{"molecule": "Re(OH)2", "what": "How dihydroxorhenium ionises, takes up an electron and breaks into ions, in the gas", "formula": "H2O2Re", "ligands": {"OH": "hydroxo"}, "about": "Each species is calculated as one molecule in vacuum, in its lowest form found. Molecules are chosen to fill series, and some have never been made.", "series": ["The ions of M(OH)2, in the gas", "The ions of ReX2, in the gas", "The ions of Re(OH)ₙ, in the gas", "Ions by the loss of OH from M(OH)2, in the gas", "Ions by the loss of X from ReX2, in the gas", "Ions by the loss of OH from Re(OH)ₙ, in the gas"], "method": {"program": "PySCF 2.15.1, with density fitting. Our own code converges most of its orbitals, by direct minimisation, moves the atoms, and does some of its sums in a faster order.", "structures": "Relaxed in ωB97X-D3(BJ) and def2-TZVP (def2-SVP on C and H past 12 atoms), with core potentials beyond Kr, and with diffuse s and p functions for an anion. Differences of its forces gave the harmonic vibrations. Hirshfeld's charges and spins rest on spherical, spin-restricted Hartree–Fock atoms in their ground configurations, with fractional fillings.", "search": "A neutral's shapes, conformers and spins were searched with the learned potential OrbMol-v2, and then with DFT. Each ion was relaxed in its likely spins, first in def2-SVP, from the neutral's structure, from forms that the potential proposed and, with up to 8 atoms, from stretched and bent ones. It's the lowest form that any start reached, even if its bonds changed. Other isomers weren't searched for, and may lie lower.", "energies": "Differences of single points on those structures, with all electrons and scalar relativity (X2C), in x2c-TZVPPall with diffuse s, p and d functions (on H, x2c-TZVPall with a diffuse s). Each electronic state is the lowest found in ωB97X-D3(BJ), and the other methods start from it. Open shells are unrestricted, and so is a singlet where that was found to lower it. The main method is ωB97M-V, whose VV10 term is added after convergence, and B2GP-PLYP is a double hybrid. Each species has the spin that is lowest in ωB97M-V, unless all three other functionals put another lower. PBE0, and r²SCAN more so, tend to spread a hole or an extra electron too widely, which makes such ions too stable. An anion counts only if it holds its electron, in ωB97M-V and at its own structure, since the energy of one that doesn't depends on the basis.", "CCSD(T)": "On BHandHLYP's determinant of the same state, in x2c-QZVPPall with diffuse s to f functions (on H, x2c-TZVPPall with diffuse s and p). The empty orbitals are cut to the natural ones with fillings over about 10⁻⁴, and MP2 adds the rest. The valence is correlated, with the outer core of groups 1 to 12 and the filled d shell of groups 13 and 14. It isn't extrapolated to a complete basis.", "shared_terms": "Every method's value includes the same spin–orbit shift, from two-component X2C with Boettger's screening, in a split-valence basis, with 30% exact and 70% non-collinear Slater exchange, whose spin part is scaled where a transition metal's spin would otherwise change. In tests that scaling itself lowered a state by up to 0.14 eV (2% of an ionisation energy), and which states had it isn't recorded. The shift can also miss much of a degenerate level's lowering, which matters most in small radicals of heavy metals. Adiabatic values and thresholds are for 0 K, with the same unscaled zero-point energies. Vertical ones have none. An affinity is positive where the anion lies below the neutral.", "neutrals_whose_search_was_refined_in_PBE0-D3(BJ)_in_dft": ["OH"]}, "checks_against_measurements": ["On 24 measured vertical ionisation energies of transition metals' compounds (d⁰ and d¹⁰ halides and oxides, metallocenes and two carbonyls), ωB97M-V is off by a mean of 0.22 eV (2.3%), which passes the limit of 5% that was set beforehand, as do its trends. It had no case like this one, so this counts as unchecked.", "On 23 measured adiabatic ionisation energies of transition metals' compounds (small oxides, carbonyls, Cp compounds and three monofluorides), ωB97M-V is off by a mean of 0.22 eV (2.9%), which passes the limit of 5% that was set beforehand, as do its trends. It had no case like this one, so this counts as unchecked.", "On 36 measured adiabatic electron affinities of transition metals' compounds (mostly oxides and carbonyls, with only two halides), ωB97M-V is off by a mean of 0.20 eV (9.8%), which passes the limit of 12% that was set beforehand, as do its trends. It had no case like this one, so this counts as unchecked.", "On 14 measured vertical detachment energies (two thirds of them of metal halides' closed-shell anions), ωB97M-V is off by a mean of 0.13 eV (2.7%), but that is too few to judge. It gave no value for 1 more. Its mean signed error is -2.0%, and its largest is 0.22 eV. Its differences between related molecules are 17% off, and 5 of the 5 that are clearly not zero have the right sign. The other methods' mean errors are PBE0-D3(BJ) 11.1% on 14, r²SCAN-D4 15.0% on 14, B2GP-PLYP-D3(BJ) 5.4% on 14, CCSD(T) 1.2% on 14.", "On 16 measured thresholds of dissociative ionisation (of halomethanes, three hydrides and three carbonyls), ωB97M-V is off by a mean of 0.25 eV (2.1%), which passes the limit of 3% that was set beforehand, as do its trends. It had no case like this one, so this counts as unchecked.", "Vertical affinities and the other thresholds have no check of their own."], "check_of_the_search": "120 of these molecules, of up to 25 atoms, were drawn at random and calculated again from other starts, with twice the search. Of 63 main-group ones, 59 kept their ionisation energies and adiabatic affinity within 0.05 eV (about 0.5% of an ionisation energy), and in 1 a value changed by over 0.2 eV or only one search found the ion. Of 57 with a transition metal, 54 kept their ionisation energies and adiabatic affinity within 0.05 eV (about 0.5% of an ionisation energy), and in none a value changed by over 0.2 eV or only one search found the ion.", "check_in_a_second_code": "Psi4 1.11 repeated ωB97M-V's single points for 56 small molecules drawn at random, from its own first guess and with no search for the electronic state. Of 99 adiabatic ionisation energies and affinities, 88 agree within 0.02 eV (about 0.2% of an ionisation energy, or 1% of an affinity), and 9 differ by over 0.1 eV. In 8 of those Psi4's total energies are the higher, as they would be if it stopped in a higher state. The median difference is 0.3 meV. ", "doubts": ["Some of these results are doubtful; see the notes after them."], "ionisation": {"vertical_ionisation_energy": {"eV": {"ωB97M-V": 8.49, "PBE0-D3(BJ)": 8.1, "r²SCAN-D4": 7.96, "B2GP-PLYP-D3(BJ)": 8.28, "CCSD(T)": 8.24}, "agreement": "They agree on its sign, and span 0.53 eV (6% of ωB97M-V's).", "of_which_eV": {"spin–orbit": 0.41}}, "adiabatic_ionisation_energy": {"eV": {"ωB97M-V": 7.64, "PBE0-D3(BJ)": 7.5, "r²SCAN-D4": 7.37, "B2GP-PLYP-D3(BJ)": 7.48, "CCSD(T)": 7.6}, "agreement": "They agree on its sign, and span 0.27 eV (4% of ωB97M-V's).", "of_which_eV": {"zero-point": 0.04, "spin–orbit": -0.07}}, "the_ion's_relaxation_from_the_neutral's_structure_in_ωB97M-V_eV": -0.41, "the_orbital_that_is_emptied_in_ωB97M-V": {"percent_on": {"Re 6s": 59, "Re 5d": 38}, "rms_radius_Å": 1.6, "without_that_electron_it_is_a": "quintet"}}, "attachment": {"vertical_electron_affinity": {"eV": {"ωB97M-V": 0.48, "PBE0-D3(BJ)": 0.54, "r²SCAN-D4": 0.45, "B2GP-PLYP-D3(BJ)": 0.51, "CCSD(T)": 0.61}, "agreement": "They agree on its sign, and span 0.16 eV (33% of ωB97M-V's).", "of_which_eV": {"spin–orbit": -0.26}}, "adiabatic_electron_affinity": {"eV": {"ωB97M-V": 0.88, "PBE0-D3(BJ)": 0.86, "r²SCAN-D4": 0.77, "B2GP-PLYP-D3(BJ)": 0.89, "CCSD(T)": 1.04}, "agreement": "They agree on its sign, and span 0.27 eV (31% of ωB97M-V's).", "of_which_eV": {"zero-point": 0.04, "spin–orbit": -0.45}}, "anion's_vertical_detachment_energy": {"eV": {"ωB97M-V": 1.79, "PBE0-D3(BJ)": 1.43, "r²SCAN-D4": 1.35, "B2GP-PLYP-D3(BJ)": 1.66, "CCSD(T)": 1.65}, "agreement": "They agree on its sign, and span 0.44 eV (25% of ωB97M-V's).", "of_which_eV": {"spin–orbit": -0.02}}, "the_ion's_relaxation_from_the_neutral's_structure_in_ωB97M-V_eV": -0.55, "the_extra_electron's_orbital_in_the_relaxed_anion_in_ωB97M-V": {"percent_on": {"Re 6s": 66, "Re 5d": 28, "beyond the free atoms' filled and partly filled shells": 4}, "rms_radius_Å": 2.0, "without_that_electron_it_is_a": "sextet"}}, "breaking": {"a_threshold_is": "The least energy that an electron has to bring, for two parts at rest in their lowest forms. An ion can appear later than that, since no barrier or rate of breaking is calculated, and attachment happens only at the molecule's resonances, which aren't calculated either. A negative threshold means that the step gives out energy. To break a bond into neutrals or an ion pair, an electron usually has to excite the molecule first, which can take several eV more than the energy given. Only the breaks that are listed were calculated, and another, such as one within a ligand or the loss of H2 or HX, may need less.", "breaks": [{"parts": [{"species": "Re(OH)", "name": "hydroxorhenium", "spins": {"Re(OH)": "quintet", "Re(OH)⁺": "sextet", "Re(OH)⁻": "sextet"}, "in_ωB97M-V_eV": {"adiabatic ionisation energy": 7.94, "adiabatic electron affinity": 0.7}}, {"species": "OH", "name": "hydroxyl radical", "spins": {"OH": "doublet", "OH⁺": "triplet", "OH⁻": "singlet"}, "in_ωB97M-V_eV": {"adiabatic ionisation energy": 12.98, "adiabatic electron affinity": 1.7}}], "thresholds": [{"bond dissociation energy at 0 K": "Re(OH)2 → Re(OH) + OH", "eV": {"ωB97M-V": 4.57, "PBE0-D3(BJ)": 4.53, "r²SCAN-D4": 4.64, "B2GP-PLYP-D3(BJ)": 4.59, "CCSD(T)": 4.49}, "agreement": "They agree on its sign, and span 0.15 eV (3% of ωB97M-V's).", "of_which_eV": {"zero-point": -0.14, "spin–orbit": 0.18}}, {"dissociative ionisation": "e⁻ + Re(OH)2 → Re(OH)⁺ + OH + 2 e⁻", "eV": {"ωB97M-V": 12.5, "PBE0-D3(BJ)": 12.1, "r²SCAN-D4": 12.14, "B2GP-PLYP-D3(BJ)": 12.39, "CCSD(T)": 12.28}, "agreement": "They agree on its sign, and span 0.40 eV (3% of ωB97M-V's).", "of_which_eV": {"zero-point": -0.14, "spin–orbit": 0.45}, "dissociation_energy_of_Re(OH)2⁺_into_these_in_ωB97M-V_eV": 4.86}, {"dissociative ionisation": "e⁻ + Re(OH)2 → Re(OH) + OH⁺ + 2 e⁻", "eV": {"ωB97M-V": 17.54, "PBE0-D3(BJ)": 17.48, "r²SCAN-D4": 17.64, "B2GP-PLYP-D3(BJ)": 17.52, "CCSD(T)": 17.42}, "agreement": "They agree on its sign, and span 0.22 eV (1% of ωB97M-V's).", "of_which_eV": {"zero-point": -0.18, "spin–orbit": 0.18}, "dissociation_energy_of_Re(OH)2⁺_into_these_in_ωB97M-V_eV": 9.9}, {"dissociative attachment": "e⁻ + Re(OH)2 → Re(OH)⁻ + OH", "eV": {"ωB97M-V": 3.86, "PBE0-D3(BJ)": 3.81, "r²SCAN-D4": 3.9, "B2GP-PLYP-D3(BJ)": 3.91, "CCSD(T)": 3.62}, "agreement": "They agree on its sign, and span 0.29 eV (8% of ωB97M-V's).", "of_which_eV": {"zero-point": -0.16, "spin–orbit": 0.47}, "dissociation_energy_of_Re(OH)2⁻_into_these_in_ωB97M-V_eV": 4.74}, {"dissociative attachment": "e⁻ + Re(OH)2 → Re(OH) + OH⁻", "eV": {"ωB97M-V": 2.86, "PBE0-D3(BJ)": 2.95, "r²SCAN-D4": 3.03, "B2GP-PLYP-D3(BJ)": 2.85, "CCSD(T)": 2.72}, "agreement": "They agree on its sign, and span 0.31 eV (11% of ωB97M-V's).", "of_which_eV": {"zero-point": -0.14, "spin–orbit": 0.18}, "dissociation_energy_of_Re(OH)2⁻_into_these_in_ωB97M-V_eV": 3.74}, {"ion pair": "e⁻ + Re(OH)2 → Re(OH)⁺ + OH⁻ + e⁻", "eV": {"ωB97M-V": 10.8, "PBE0-D3(BJ)": 10.52, "r²SCAN-D4": 10.52, "B2GP-PLYP-D3(BJ)": 10.65, "CCSD(T)": 10.5}, "agreement": "They agree on its sign, and span 0.30 eV (3% of ωB97M-V's).", "of_which_eV": {"zero-point": -0.14, "spin–orbit": 0.45}}]}], "notes": ["In ωB97M-V the lowest dissociative ionisation here is e⁻ + Re(OH)2 → Re(OH)⁺ + OH + 2 e⁻, at 12.50 eV. It's the lowest in the other methods too.", "In ωB97M-V the lowest dissociative attachment here is e⁻ + Re(OH)2 → Re(OH) + OH⁻, at 2.86 eV. It's the lowest in the other methods too."]}, "structures": [{"species": "Re(OH)2", "spin": "quartet", "⟨S²⟩_in_ωB97M-V": 3.77, "spins_relaxed": ["doublet", "quartet", "sextet"], "electronic_energies_of_other_low_spins_over_this_one_eV": {"doublet": {"ωB97M-V": 0.1, "PBE0-D3(BJ)": 0.13, "r²SCAN-D4": 0.03, "B2GP-PLYP-D3(BJ)": 0.0}, "sextet": {"ωB97M-V": 0.41, "PBE0-D3(BJ)": 0.07, "r²SCAN-D4": 0.09, "B2GP-PLYP-D3(BJ)": 0.28}}, "starts_relaxed": {"by the learned potential": 102, "by DFT": 16}, "in_ωB97X-D3(BJ)": {"parts": [{"part": "Re", "count": 1, "Hirshfeld_charge_e": 0.28, "Hirshfeld_spin": 2.85}, {"part": "OH", "count": 2, "distances_Å": {"Re–O": 1.873}, "Hirshfeld_charge_e": -0.14, "Hirshfeld_spin": 0.08}], "angles_degrees": {"O–Re–O": [165]}, "zero_point_energy_eV": 0.699, "harmonic_wavenumbers_cm⁻¹": "63 265 505 569 646 717 748 3877 3878", "atoms_Å": "Re 0.000 0.000 0.000; O 1.752 0.085 0.658; H 2.418 -0.606 0.607; O -1.827 -0.334 -0.242; H -2.557 0.133 0.173"}}, {"species": "Re(OH)2⁺", "spin": "triplet", "⟨S²⟩_in_ωB97M-V": 2.01, "spins_relaxed": ["singlet", "triplet", "quintet"], "electronic_energies_of_other_low_spins_over_this_one_eV": {"quintet": {"ωB97M-V": 0.14, "PBE0-D3(BJ)": -0.07, "r²SCAN-D4": -0.07, "B2GP-PLYP-D3(BJ)": 0.14}, "singlet": {"ωB97M-V": 0.22, "PBE0-D3(BJ)": 0.23, "r²SCAN-D4": 0.16, "B2GP-PLYP-D3(BJ)": 0.23, "note": "This is a mixture of spins (⟨S²⟩ is 1.00 in ωB97M-V), so the pure singlet's gap may differ much. It's probably about twice as large."}}, "starts_relaxed": {"by the learned potential": 60, "by DFT": 13}, "in_ωB97X-D3(BJ)": {"parts": [{"part": "Re", "count": 1, "Hirshfeld_charge_e": 0.81, "Hirshfeld_spin": 1.99}, {"part": "OH", "count": 2, "distances_Å": {"Re–O": 1.768}, "Hirshfeld_charge_e": 0.09, "Hirshfeld_spin": 0.01}], "angles_degrees": {"O–Re–O": [180]}, "zero_point_energy_eV": 0.741, "harmonic_wavenumbers_cm⁻¹": "90 90 564 566 589 590 884 921 3822 3839", "atoms_Å": "Re 0.000 0.000 0.000; O 1.744 -0.152 0.250; H 2.697 -0.238 0.385; O -1.744 0.151 -0.251; H -2.697 0.230 -0.390"}}, {"species": "Re(OH)2⁻", "spin": "quintet", "⟨S²⟩_in_ωB97M-V": 6.04, "spins_relaxed": ["singlet", "triplet", "quintet", "septet"], "electronic_energies_of_other_low_spins_over_this_one_eV": {"triplet": {"ωB97M-V": 0.46, "PBE0-D3(BJ)": 0.37, "r²SCAN-D4": 0.15, "B2GP-PLYP-D3(BJ)": 0.34}}, "starts_relaxed": {"by the learned potential": 64, "by DFT": 14}, "in_ωB97X-D3(BJ)": {"parts": [{"part": "Re", "count": 1, "Hirshfeld_charge_e": -0.23, "Hirshfeld_spin": 3.72}, {"part": "OH", "count": 2, "distances_Å": {"Re–O": 2.012}, "Hirshfeld_charge_e": -0.39, "Hirshfeld_spin": 0.14}], "angles_degrees": {"O–Re–O": [176]}, "zero_point_energy_eV": 0.656, "harmonic_wavenumbers_cm⁻¹": "131 131 187 528 576 652 668 3854 3854", "atoms_Å": "Re 0.000 0.000 0.000; O -0.260 1.653 -1.117; H 0.332 2.365 -0.858; O 0.249 -1.729 0.999; H -0.228 -1.738 1.834"}}], "notes_on_the_results": {"doubts": ["The spin–orbit shift, which is only rough for a transition metal's ions, is 0.47 eV for e⁻ + Re(OH)2 → Re(OH)⁻ + OH (and over 0.3 eV for the vertical ionisation energy, the adiabatic electron affinity and 2 more thresholds).", "The doublet of Re(OH)2 lies too close to its quartet to be sure of its spin.", "The methods disagree on the spin of Re(OH)2⁺: the quintet is lower in PBE0-D3(BJ) and r²SCAN-D4, by up to 0.07 eV. The relaxed Re(OH)2⁺ is taken as the triplet in every method."]}, "run_times": ["search over shapes, conformers and spins, with the learned potential OrbMol-v2, 2 runs (3 to 5 atoms): 16 to 53 s each on 4 vCPUs (AMD EPYC).", "ωB97X-D3(BJ) relaxations of a neutral species, with its vibrations, and its single points in four functionals and with spin–orbit coupling, and its ions at that structure, its Hartree–Fock orbitals and its dipole in small fields, in PySCF, 3 runs (2 to 5 atoms): 21 to 1,219 s each on 4 vCPUs (AMD EPYC).", "CCSD(T) in a quadruple-zeta basis, in PySCF, 9 runs (3 to 5 atoms): 65 to 570 s each on 8 vCPUs (AMD EPYC).", "search over the ions' shapes, conformers and spins, with the learned potential OrbMol-v2, 2 runs (3 to 5 atoms): 16 to 36 s each on 4 vCPUs (AMD EPYC).", "ωB97X-D3(BJ) relaxations of a cation, with its vibrations, and its single points in four functionals and with spin–orbit coupling, in PySCF, 3 runs (2 to 5 atoms): 16 to 707 s each on 4 vCPUs (AMD EPYC).", "ωB97X-D3(BJ) relaxations of an anion, with its vibrations, and its single points in four functionals and with spin–orbit coupling, in PySCF, 3 runs (2 to 5 atoms): 16 to 965 s each on 4 vCPUs (AMD EPYC).", "CCSD(T) in a quadruple-zeta basis, in PySCF, 3 runs (2 atoms): 8 s each on 4 vCPUs (AMD EPYC)."]}